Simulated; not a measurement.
{"material": "amorphous Zr₀.₆Hf₀.₄O₁.₂₂N₀.₅₂ on 4H-SiC", "family": "amorphous insulators on GaN and silicon carbide", "design": {"channel": "4H-SiC", "host": "Zr", "guest": "Hf", "share": 0.4, "nitrogen": 0.3}, "what": "one cell of amorphous Zr₀.₆Hf₀.₄O₁.₂₂N₀.₅₂", "formula": "Hf15Zr23N20O46", "method": "Quenched from the melt with the learned potential PET-MAD, which also gave the vibrations, and relaxed with its cell in r²SCAN (our DFT code). The gap with vibrations is from one snapshot, so its difference from the gap at rest is noisy. A gap is at Γ. It passes over one filled level for every 20 anions, and up to as many empty ones that are spread over fewer than ten atoms. The optical permittivity is from r²SCAN in VASP.", "check_against_measurements": {"summary": "Barriers for holes were compared with 18 photoemission values from three groups, mostly of simple oxides on GaN. A change of insulator within one group's values was 0.63 eV off, against 1.03 eV for predicting no change, but among the metal oxides alone it was hardly better than predicting no change. Barriers for electrons failed the same check (1.6 eV off, no better than no change), and oxynitrides, the interface's own dipole and the other properties are unchecked.", "properties": {"barrier for holes": {"bar": "missed, with an error in a change of 0.63 eV, where 0.5 was allowed and predicting no change gives 1.03", "least_change_taken_as_resolved": "0.65 eV"}}, "failed": {"barrier for electrons": "an error in a change of 1.63 eV, against a bar of 0.50 and 1.60 for predicting no change"}}, "known_limit": "Against 12 measured cases on GaN and SiC, ten of this method's conduction edges were within about 0.8 eV, as often high as low. MgO's was about 3 eV too low, and that of an oxide of Al and Ti 1.5 eV too high. So a change in the barrier for electrons between insulators was no better than predicting none.", "caveats": ["By our own rule, a cell is partly crystallised if its cations' strongest Bragg peak is over half a perfect crystal's. Glassy ones have 0.15 to 0.4 of it, and some lie between.", "The hybrid's gaps of these glasses can miss those of real films by about 2 eV either way. Silica's is 9.9 eV against a measured 8.9 (Afanas'ev and Stesmans, 2000), and MgO's barriers on GaN are 2.3 eV for holes and 0.1 for electrons, against a measured 1.2 and 2.8 (Supardan and colleagues, 2019)."], "quench_ps": 13.8, "partly_crystallised": false, "density_g_cm3": 7.079, "optical_permittivity_zz": 5.399, "gap_ev": {"r2scan": 3.002, "hse06": 3.816, "dielectric_dependent_pbe0": 4.052, "dielectric_dependent_pbe0_with_vibrations": 4.05}, "cations": {"Hf": {"anions_around": 6.133, "median_bond_angstrom": 2.123}, "Zr": {"anions_around": 6.174, "median_bond_angstrom": 2.161}}, "largest_force_left_ev_angstrom": 0.044, "structure_from_learned_potential": {"lattice_angstrom": [[11.056, 0.0, 0.0], [0.0, 11.056, 0.0], [0.0, 0.0, 11.056]], "sites_fractional": [["O", 0.6771, 0.8563, 0.087], ["O", 0.7507, 0.3127, 0.22], ["O", 0.2575, 0.2886, 0.3015], ["O", 0.573, 0.31, 0.5235], ["N", 0.0511, 0.7416, 0.5315], ["O", 0.2729, 0.6842, 0.6413], ["Zr", 0.6518, 0.1568, 0.1994], ["Zr", 0.3606, 0.4008, 0.8725], ["Zr", 0.3082, 0.6978, 0.0307], ["O", 0.0988, 0.2673, 0.5042], ["Zr", 0.4116, 0.7189, 0.765], ["O", 0.0818, 0.2427, 0.8696], ["N", 0.0632, 0.5029, 0.3149], ["Zr", 0.1255, 0.6195, 0.7248], ["Zr", 0.4477, 0.9418, 0.4179], ["O", 0.4, 0.0915, 0.5232], ["Hf", 0.1783, 0.4129, 0.4195], ["O", 0.5245, 0.2771, 0.2717], ["N", 0.1835, 0.7725, 0.3052], ["O", 0.8028, 0.0388, 0.2405], ["Hf", 0.2181, 0.9642, 0.6628], ["Hf", 0.5427, 0.6527, 0.2832], ["Zr", 0.6666, 0.3733, 0.3805], ["O", 0.2837, 0.8894, 0.5106], ["N", 0.5764, 0.5312, 0.413], ["N", 0.9328, 0.7374, 0.3015], ["Zr", 0.914, 0.8252, 0.6544], ["O", 0.9688, 0.2308, 0.3106], ["O", 0.11, 0.034, 0.4846], ["N", 0.1862, 0.4573, 0.8026], ["Hf", 0.5855, 0.9462, 0.722], ["O", 0.0615, 0.4903, 0.5794], ["O", 0.3122, 0.0326, 0.3123], ["N", 0.9164, 0.2102, 0.6666], ["Zr", 0.2221, 0.9484, 0.1661], ["N", 0.0684, 0.8929, 0.7424], ["Hf", 0.0752, 0.6494, 0.1995], ["N", 0.9636, 0.2995, 0.0695], ["O", 0.3185, 0.3126, 0.5301], ["Hf", 0.402, 0.2064, 0.6735], ["N", 0.9544, 0.0434, 0.9671], ["N", 0.2194, 0.1437, 0.7023], ["O", 0.695, 0.5569, 0.8891], ["Zr", 0.802, 0.7231, 0.166], ["Zr", 0.9436, 0.1203, 0.1574], ["Hf", 0.4527, 0.4511, 0.5468], ["Hf", 0.0855, 0.4207, 0.9676], ["N", 0.4499, 0.7558, 0.4056], ["O", 0.7255, 0.2661, 0.8324], ["O", 0.785, 0.9209, 0.7659], ["Zr", 0.9489, 0.1479, 0.4915], ["O", 0.4353, 0.6039, 0.1393], ["Zr", 0.8188, 0.5373, 0.7633], ["Zr", 0.7834, 0.9531, 0.9517], ["N", 0.9421, 0.417, 0.8342], ["N", 0.4484, 0.3802, 0.7186], ["O", 0.9198, 0.5657, 0.1249], ["O", 0.5764, 0.0127, 0.3], ["O", 0.5039, 0.116, 0.0904], ["O", 0.6737, 0.5897, 0.1558], ["O", 0.8935, 0.9483, 0.4936], ["O", 0.3099, 0.5324, 0.4437], ["Zr", 0.5695, 0.5278, 0.0141], ["Hf", 0.919, 0.3996, 0.2274], ["O", 0.7582, 0.4269, 0.6322], ["N", 0.609, 0.9129, 0.533], ["O", 0.6857, 0.7655, 0.3211], ["Zr", 0.5739, 0.1908, 0.912], ["O", 0.2261, 0.7142, 0.8623], ["Hf", 0.2271, 0.1435, 0.9164], ["Zr", 0.5159, 0.9211, 0.0484], ["O", 0.8906, 0.8077, 0.0131], ["Zr", 0.076, 0.3174, 0.6937], ["O", 0.9547, 0.6774, 0.7799], ["O", 0.2134, 0.965, 0.9548], ["O", 0.3734, 0.848, 0.1463], ["O", 0.3935, 0.9098, 0.727], ["Zr", 0.3788, 0.2601, 0.1477], ["O", 0.5911, 0.7669, 0.7297], ["N", 0.5989, 0.9996, 0.9034], ["Hf", 0.2502, 0.1523, 0.4378], ["N", 0.8025, 0.6757, 0.5819], ["Zr", 0.62, 0.7131, 0.5419], ["O", 0.7502, 0.1429, 0.0332], ["O", 0.4489, 0.7924, 0.9404], ["O", 0.2622, 0.1211, 0.104], ["O", 0.4894, 0.6098, 0.6278], ["O", 0.1736, 0.5581, 0.0631], ["Zr", 0.7234, 0.2521, 0.6406], ["Hf", 0.7294, 0.9849, 0.4106], ["Zr", 0.0548, 0.8742, 0.9256], ["Hf", 0.894, 0.234, 0.9012], ["O", 0.1408, 0.7898, 0.0773], ["Hf", 0.2757, 0.7163, 0.4556], ["O", 0.4205, 0.5756, 0.9024], ["O", 0.5766, 0.1379, 0.7057], ["N", 0.3927, 0.1948, 0.8666], ["O", 0.0539, 0.9923, 0.2339], ["O", 0.2462, 0.3258, 0.015], ["Hf", 0.0441, 0.8634, 0.3894], ["O", 0.8291, 0.4658, 0.38], ["Zr", 0.9352, 0.6034, 0.463], ["N", 0.7574, 0.1616, 0.4634], ["N", 0.5072, 0.3565, 0.0185]]}, "structure_after_r2scan": {"lattice_angstrom": [[11.151, 0.061, -0.027], [0.061, 10.991, 0.079], [-0.027, 0.079, 11.086]], "sites_fractional": [["O", 0.675, 0.8577, 0.091], ["O", 0.7511, 0.3115, 0.2202], ["O", 0.257, 0.2899, 0.3003], ["O", 0.5735, 0.3103, 0.5244], ["N", 0.0479, 0.7418, 0.5347], ["O", 0.2721, 0.6864, 0.6394], ["Zr", 0.6522, 0.1564, 0.1965], ["Zr", 0.3607, 0.4001, 0.8696], ["Zr", 0.3074, 0.6962, 0.0275], ["O", 0.1005, 0.2666, 0.5047], ["Zr", 0.4122, 0.7193, 0.7612], ["O", 0.0809, 0.2409, 0.8711], ["N", 0.0597, 0.504, 0.3166], ["Zr", 0.1263, 0.6229, 0.7223], ["Zr", 0.4512, 0.9448, 0.4201], ["O", 0.3991, 0.0932, 0.5219], ["Hf", 0.1776, 0.4145, 0.4207], ["O", 0.5255, 0.2766, 0.2697], ["N", 0.1813, 0.7745, 0.305], ["O", 0.8037, 0.0398, 0.2447], ["Hf", 0.2152, 0.9631, 0.6611], ["Hf", 0.5406, 0.652, 0.2799], ["Zr", 0.6661, 0.3709, 0.3794], ["O", 0.2874, 0.8897, 0.5104], ["N", 0.5734, 0.529, 0.4103], ["N", 0.9331, 0.7398, 0.3047], ["Zr", 0.9132, 0.8253, 0.6552], ["O", 0.9693, 0.232, 0.3114], ["O", 0.1115, 0.0333, 0.4878], ["N", 0.1852, 0.456, 0.8021], ["Hf", 0.5891, 0.9427, 0.7235], ["O", 0.0657, 0.4903, 0.5785], ["O", 0.3125, 0.0327, 0.3121], ["N", 0.9177, 0.2145, 0.6657], ["Zr", 0.2229, 0.9467, 0.1666], ["N", 0.0661, 0.8957, 0.7426], ["Hf", 0.0735, 0.6515, 0.1993], ["N", 0.9624, 0.3013, 0.0703], ["O", 0.3185, 0.3127, 0.5296], ["Hf", 0.4028, 0.2042, 0.6728], ["N", 0.9512, 0.0441, 0.969], ["N", 0.2197, 0.1426, 0.7036], ["O", 0.697, 0.5525, 0.892], ["Zr", 0.7996, 0.7223, 0.1706], ["Zr", 0.9427, 0.1213, 0.1604], ["Hf", 0.4514, 0.4516, 0.544], ["Hf", 0.0874, 0.4186, 0.9683], ["N", 0.4506, 0.7587, 0.4002], ["O", 0.7262, 0.2617, 0.8324], ["O", 0.7848, 0.9189, 0.7691], ["Zr", 0.9501, 0.1502, 0.4951], ["O", 0.4336, 0.6006, 0.1357], ["Zr", 0.8187, 0.539, 0.7656], ["Zr", 0.7821, 0.9532, 0.9551], ["N", 0.9432, 0.4175, 0.8341], ["N", 0.4488, 0.3785, 0.717], ["O", 0.9169, 0.5693, 0.1297], ["O", 0.5798, 0.0163, 0.3047], ["O", 0.5052, 0.114, 0.0897], ["O", 0.6702, 0.5916, 0.1535], ["O", 0.8945, 0.9519, 0.4961], ["O", 0.3089, 0.5333, 0.4406], ["Zr", 0.569, 0.5259, 0.0123], ["Hf", 0.9169, 0.4008, 0.2296], ["O", 0.7536, 0.4301, 0.637], ["N", 0.6114, 0.9112, 0.5334], ["O", 0.6857, 0.7562, 0.3262], ["Zr", 0.5732, 0.1904, 0.911], ["O", 0.2282, 0.7129, 0.8592], ["Hf", 0.2285, 0.1429, 0.915], ["Zr", 0.514, 0.9188, 0.0447], ["O", 0.8902, 0.8084, 0.0174], ["Zr", 0.0775, 0.3171, 0.6941], ["O", 0.9566, 0.6781, 0.7806], ["O", 0.209, 0.9652, 0.9548], ["O", 0.3721, 0.8452, 0.1418], ["O", 0.3961, 0.9101, 0.7253], ["Zr", 0.3793, 0.2573, 0.149], ["O", 0.5921, 0.7624, 0.7284], ["N", 0.5998, 0.9979, 0.9031], ["Hf", 0.2502, 0.1529, 0.4359], ["N", 0.8045, 0.6756, 0.5832], ["Zr", 0.623, 0.7107, 0.5386], ["O", 0.7483, 0.1425, 0.0344], ["O", 0.4482, 0.7901, 0.9377], ["O", 0.2678, 0.1175, 0.1014], ["O", 0.4871, 0.6116, 0.6218], ["O", 0.1697, 0.5569, 0.0635], ["Zr", 0.7213, 0.2547, 0.6428], ["Hf", 0.731, 0.9917, 0.4154], ["Zr", 0.0519, 0.8768, 0.9262], ["Hf", 0.8945, 0.2361, 0.9029], ["O", 0.1421, 0.7892, 0.0765], ["Hf", 0.2806, 0.7186, 0.453], ["O", 0.4231, 0.5736, 0.898], ["O", 0.5773, 0.136, 0.7054], ["N", 0.3935, 0.1931, 0.8648], ["O", 0.0567, 0.995, 0.2345], ["O", 0.2478, 0.3237, 0.0126], ["Hf", 0.0442, 0.8644, 0.3907], ["O", 0.8255, 0.4675, 0.3792], ["Zr", 0.935, 0.6039, 0.4623], ["N", 0.7592, 0.1674, 0.4648], ["N", 0.506, 0.3536, 0.0176]]}, "run_times": ["r²SCAN and HSE06 on the channel's crystal in our DFT code (8 atoms): 8 s on 16 vCPUs (Intel Xeon).", "melt, quench and vibrations of the glass with PET-MAD, 6 runs (104 atoms): 1,977 to 2,547 s each on 4 vCPUs (AMD EPYC).", "r²SCAN relaxation of the glass in our DFT code, 6 runs (104 atoms): 116 to 1,051 s each on 16 vCPUs (AMD EPYC, Intel Xeon).", "levels of the glass in our DFT code, once with HSE06 and twice with dielectric-dependent PBE0, 6 runs (104 atoms): 361 to 613 s each on 16 vCPUs (AMD EPYC, Intel Xeon).", "melt and quench of the insulator on the channel with PET-MAD, 10 runs (274 atoms): 1,309 to 3,996 s each on 16 vCPUs (AMD EPYC).", "r²SCAN relaxation of the stack in our DFT code, 10 runs (370 atoms): 213 to 628 s each on 16 vCPUs (AMD EPYC, Intel Xeon)."]}